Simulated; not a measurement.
{"formula": "Au2GaSb", "space_group": "R3m", "property": "orbital make-up of the electronic states", "method": {"name": "r²SCAN, with Löwdin's projections of the states", "program": "our DFT code", "known_error": "In our tests on 61 crystals, our DFT code and VASP agreed within 0.05 eV on a centre and 1 point on a share nine times in ten, but another choice of orbitals often changes a share by 10 to 60% of itself, and typically moves a centre by 0.1 eV, or by 0.3 for an early metal's d and 0.7 for a metal's p."}, "notes": ["Our DFT code projects the states on free atoms' orbitals, made orthogonal by Löwdin's method, and our own script averages over energy, so counts and shares are approximate.", "A shell's centre is the mean energy of the middle 80% of its filled states, over all its element's atoms, and its marks are the means around their 10% and 90% points. Its count includes its share of the bonds, so a formally empty shell has one too.", "Energies are from the Fermi level, and states are counted down to −12 eV, or −17 for Ga 4s, Ga 4p, Sb 5s and Sb 5p. A shell may have gaps between its marks, so its centre is a mean and needn't be a level. Weight in a distant band can pull a mark far out, and the centre too.", "Densities of states are of both spins, and are converged to about 5%, except beside narrow peaks and in dips. Those at the Fermi level are averaged over about 0.1 eV, so beside a steep edge they take in its tail.", "The rest of the states lies in shells that aren't named, such as most elements' outer s, or in no orbital, as between the atoms. Most metals' empty p shells aren't projected on, so their neighbours' counts and shares take in part of that weight.", "These states are calculated without spin–orbit coupling, which would split Au 5d and Sb 5p."], "values": {"filled_shells": {"Au 5d": {"electrons_per_atom": 9.6, "centre_eV": -5.02, "lower_mark_eV": -6.3, "upper_mark_eV": -3.6}, "Ga 4s": {"electrons_per_atom": 1.5, "centre_eV": -6.12, "lower_mark_eV": -9.0, "upper_mark_eV": -1.1}, "Ga 4p": {"electrons_per_atom": 2.0, "centre_eV": -4.2, "lower_mark_eV": null, "upper_mark_eV": -0.7}, "Sb 5s": {"electrons_per_atom": 1.8, "centre_eV": -9.21, "lower_mark_eV": -11.2, "upper_mark_eV": -2.6}, "Sb 5p": {"electrons_per_atom": 3.3, "centre_eV": -3.43, "lower_mark_eV": -6.6, "upper_mark_eV": -0.6}}, "states_at_the_fermi_level_per_eV_per_atom": 0.34, "mean_states_per_eV_per_atom_in_ranges_from_the_fermi_level": {"−1.5 to 0 eV": 0.38, "−0.3 to 0 eV": 0.35, "0 to 0.3 eV": 0.34, "0 to 1.5 eV": 0.38}, "shares_at_the_fermi_level_percent": {"Sb 5p": 34, "Ga 4p": 24, "Au 5d": 13, "Ga 4s": 9, "Sb 5s": 4, "the rest": 15}, "states_at_the_fermi_level_per_eV_per_atom_of_its_element": {"Au 5d": 0.092, "Ga 4s": 0.12, "Ga 4p": 0.32, "Sb 5s": 0.059, "Sb 5p": 0.46}}, "structure": {"cell": {"a": 3.931, "c": 19.135}, "sites": [["Au", "3a", 0, 0, 0], ["Au", "3a", 0, 0, 0.1481], ["Ga", "3a", 0, 0, 0.4049], ["Sb", "3a", 0, 0, 0.576]], "relaxed_in": "r²SCAN", "starting_structure": "a calculated one from the Alexandria database"}, "ground_state": {"method": "r²SCAN", "program": "our DFT code", "energy_above_hull_meV_per_atom": 69, "magnetic_order": "none"}, "notes_on_the_results": {"notes": ["Part of Ga 4p lies far down, among the s bands, which pull its lower mark down to −8.2 eV, so that isn't given as a value.", "Within 1.5 eV of the Fermi level the density of states, per eV and atom and averaged over about 0.1 eV, is highest (0.44) at +0.85 eV. Within 1.5 eV of the Fermi level it is lowest (0.34) at +0.10 eV."]}, "run_times": {"this_property": ["Our DFT code, r²SCAN single point with density of states (4 atoms, 11×11×11 k-mesh, 20×20×20 k-mesh for the density of states): 25 s on 16 vCPUs (AMD EPYC)."]}}